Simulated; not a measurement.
{"formula": "C7H3N2NaO6", "space_group": "P3_121", "property": "orbital make-up of the electronic states", "method": {"name": "r²SCAN+rVV10, with Löwdin's projections of the states", "program": "our DFT code", "known_error": "In our tests on 61 crystals, our DFT code and VASP agreed within 0.05 eV on a centre and 1 point on a share nine times in ten, but another choice of orbitals often changes a share by 10 to 60% of itself, and typically moves a centre by 0.1 eV, or by 0.3 for an early metal's d and 0.7 for a metal's p."}, "notes": ["Our DFT code projects the states on free atoms' orbitals, made orthogonal by Löwdin's method, and our own script averages over energy, so counts and shares are approximate.", "A shell's centre is the mean energy of the middle 80% of its filled states, over all its element's atoms, and its marks are the means around their 10% and 90% points. Its count includes its share of the bonds, so a formally empty shell has one too.", "What a shell has below the lowest energy that is counted, as in the 2s bands of N, O and F, is left out, so its count can be short.", "Energies are from the valence-band top, and states are counted down to −12 eV. A shell may have gaps between its marks, so its centre is a mean and needn't be a level. Weight in a distant band can pull a mark far out, and the centre too.", "The shares of the highest filled and the lowest empty state are means over any states that are degenerate with them. Those within 0.3 eV can differ, since a flatter band nearby can outweigh that state.", "The rest of the states lies in shells that aren't named, such as most elements' outer s, or in no orbital, as between the atoms. Most metals' empty p shells aren't projected on, so their neighbours' counts and shares take in part of that weight.", "The remaining notes are on the crystal's structure and ground state.", "The gap in r²SCAN+rVV10 is typically 20 to 30% too narrow, by our tests."], "values": {"filled_shells": {"C 2p": {"electrons_per_atom": 2.5, "centre_eV": -4.73, "lower_mark_eV": -8.9, "upper_mark_eV": -1.1}, "O 2p": {"electrons_per_atom": 4.5, "centre_eV": -3.07, "lower_mark_eV": -8.0, "upper_mark_eV": -0.4}, "N 2p": {"electrons_per_atom": 1.8, "centre_eV": -7.82, "lower_mark_eV": -8.6, "upper_mark_eV": -6.7}, "H 1s": {"electrons_per_atom": 0.6, "centre_eV": -5.63, "lower_mark_eV": -8.4, "upper_mark_eV": -3.8}}, "shares_within_0.3_eV_of_the_valence_band_top_percent": {"O 2p": 91, "C 2p": 6, "the rest": 3}, "shares_within_0.3_eV_of_the_conduction_band_bottom_percent": {"O 2p": 42, "C 2p": 29, "N 2p": 26, "the rest": 3}, "shares_of_the_highest_filled_state_percent": {"O 2p": 93, "C 2p": 4, "the rest": 2}, "shares_of_the_lowest_empty_state_percent": {"O 2p": 40, "C 2p": 33, "N 2p": 24, "the rest": 3}}, "structure": {"cell": {"a": 10.642, "c": 6.269}, "sites": [["Na", "3a", 0.1285, 0, "1/3"], ["C", "3b", 0.2, 0, "5/6"], ["C", "3b", 0.3421, 0, "5/6"], ["C", "3b", 0.6066, 0, "5/6"], ["C", "6c", 0.0723, 0.574, 0.3212], ["C", "6c", 0.0732, 0.4443, 0.325], ["O", "6c", 0.0667, 0.1801, 0.316], ["O", "6c", 0.1664, 0.8034, 0.4636], ["O", "6c", 0.1914, 0.6442, 0.6445], ["N", "6c", 0.1491, 0.6813, 0.4882], ["H", "3b", 0.708, 0, "5/6"], ["H", "6c", 0.1307, 0.4228, 0.4488]], "relaxed_in": "r²SCAN+rVV10", "starting_structure": "a measured one from the Crystallography Open Database"}, "ground_state": {"method": "r²SCAN+rVV10", "program": "our DFT code", "energy_above_hull_meV_per_atom": 509, "magnetic_order": "none"}, "run_times": {"this_property": ["Our DFT code, r²SCAN+rVV10 single point with density of states (57 atoms, 36 k-points, 324-point k-mesh for the density of states): 2.1 min on 16 vCPUs (AMD EPYC)."]}}